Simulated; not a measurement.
{"formula": "BiInSe3", "space_group": "R3m", "property": "point defect", "of": {"defect": "Se vacancy", "site": ["Se", "3a", 0, 0, 0.8232]}, "method": {"name": "HSE06 supercell at one k-point, with the atoms held where r²SCAN+rVV10 left them after a search in PBEsol, and corrected for its size", "program": "VASP 6.6.1, with our DFT code for the band gap and the permittivities, our DFT code for the step to the valence-band top, and pydefect 0.10.1 for the correction", "known_error": "Seven anion vacancies' levels were 0.5 eV from measured ones on average. Any check of this hybrid's levels against measurement, here or in the notes, used r²SCAN's step from the supercell's highest filled level to the valence-band top. None was repeated with the hybrid's own step, which is used here. That step is calculated in our DFT code, and is taken to be the same in VASP."}, "notes": ["Only the nearest neighbours are listed, so longer bonds may be left out.", "The remaining notes are on the crystal's structure and ground state.", "The ground state's two gaps alone don't show whether spin–orbit coupling has inverted the bands.", "Without spin–orbit coupling, the gap in r²SCAN+rVV10 of a compound of Pb, Bi or Po can be far wider than the real one, as it is in PbTe and Bi₂Te₃.", "With spin–orbit coupling a gap in r²SCAN+rVV10 is usually too narrow, unless the bands are inverted, so it needn't be nearer the real one than the gap without."], "caution": "Some of these results are doubtful; see the notes after them.", "values": {"host_band_gap_eV": 1.22, "stable_charges": [2, 0], "further_charges_may_be_stable": true, "transition_levels": [{"charges": "+2/0", "above_valence_band_eV": 0.96, "below_conduction_band_eV": 0.26}]}, "structure": {"cell": {"a": 4.046, "c": 28.743}, "sites": [["Bi", "3a", 0, 0, 0], ["In", "3a", 0, 0, 0.2021], ["Se", "3a", 0, 0, 0.3886], ["Se", "3a", 0, 0, 0.5968], ["Se", "3a", 0, 0, 0.8232]], "relaxed_in": "r²SCAN+rVV10", "starting_structure": "a calculated one from the Materials Project"}, "ground_state": {"method": "r²SCAN+rVV10", "program": "our DFT code", "energy_above_hull_meV_per_atom": 4, "magnetic_order": "none"}, "notes_on_the_results": {"notes": ["Charges from +2 to 0 were calculated, in a supercell of 50 atoms whose images lie 10.7 Å apart. There, at one mean-value k-point, away from Γ, VASP relaxed ten defect structures with PBEsol, and then, with r²SCAN+rVV10, the best at each charge that the defect held. A relaxation stops, often at its first step in the second functional, once it is predicted to gain under 4 meV more in the first or 8 meV in the second, and that gain is counted. One that runs out of steps may have up to 50 meV left. The size correction (after Kumagai and Oba) uses a static permittivity of 13 to 53 by axis. Of three sites it is on the one that is lowest at a charge of +2, by 0.10 and 0.35 eV in PBEsol. Its other charges were started only there, and on another site its levels may differ.", "VASP then ran HSE06 on three of the defect's structures and on the perfect cell, with the atoms held. Those are the states that were stable in r²SCAN or might become so, and the hybrid hasn't tested any other charge. The valence-band top is the perfect cell's highest level, moved by HSE06's own step from its k-point to the true top, and the gap of 1.2 eV is HSE06's by our DFT code. These values leave out spin–orbit coupling, which narrows the ground state's gap by 0.51 eV. The step from the perfect cell's highest filled level to the valence-band top is 0.18 eV, by two HSE06 runs in our DFT code on r²SCAN+rVV10's structures: the perfect supercell at its one k-point, and the crystal's own cell on a k-mesh. Having only one k-point shifts that level, usually downwards through the exact exchange, and counting the step from it cancels that error.", "As the Fermi level rises through the gap, the defect's charge seems to go from +2 to 0. (+2/0) lies 0.96 eV above the valence-band top and 0.26 eV below the conduction-band bottom. It takes more than one electron at once (negative U), and there the charge +1 lies 0.26 eV higher by a hydrogen-like estimate. No negative state was found to be stable in the gap.", "Counting from the valence-band top, the study from r²SCAN+rVV10's energies, in the same gap, has (+2/0) at 0.86 eV.", "At a charge of +2, its 3 nearest In (at first 2.68 Å away) move about 0.4 Å outwards. At a charge of 0, one In atom nearby moves 1.2 Å towards the site, and then has 4 Se at 2.84 to 3.40 Å.", "No run was made at a negative charge, since the search stops where PBEsol shows no level of the defect's own for more electrons, so such a state isn't ruled out.", "The study in r²SCAN has these doubts, which the hybrid hasn't tested. A separate search, for the crystal's doping limits, found this defect lower, with a formation energy at the valence-band top of 3.29 eV at a charge of −2, though perhaps on another site. So a stable charge or a level may be missing or wrong here."]}, "run_times": {"this_property": ["Our DFT code, r²SCAN single point, 2 runs (5 atoms): 8 s (100 k-points) and 16 s (392 k-points) on 4 vCPUs (AMD EPYC).", "Our DFT code, r²SCAN single point with band energies, 3 runs (5 atoms): from 7 s (144 k-points, bands at 4 k-points) to 13 s (100 k-points, bands at 33 k-points) on 4 vCPUs (AMD EPYC), summing to 32 s.", "Our DFT code, HSE06 single point with band energies (5 atoms, 121 k-points, bands at 7 k-points): 2.3 min on 16 vCPUs (AMD EPYC).", "Our DFT code, r²SCAN DFPT Γ-point phonons, permittivity and Born charges with their ground state (5 atoms, 200 k-points, further k-points of its own for the field's response): 36 s on 16 vCPUs (AMD EPYC).", "pydefect, finite-size charge corrections, 11 runs: 2 to 3 s each on 4 vCPUs, summing to 23 s.", "Our DFT code, HSE06 single point of the perfect supercell for the step to the valence-band top (50 atoms, 1 k-point): 28 s on 16 vCPUs (Intel Xeon).", "Our DFT code, HSE06 single point with band edges for the step to the valence-band top (5 atoms, 147 k-points): 22 s on 16 vCPUs (Intel Xeon).", "Its runs, timed or not, include those on the perfect crystal, and the semilocal search for the defect's structures."]}}